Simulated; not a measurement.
{"formula": "CoNiZn4", "space_group": "Cmmm", "property": "magnetocrystalline anisotropy and orbital moments", "method": {"name": "r²SCAN with spin–orbit coupling, in the projected form, by second variation, summed by tetrahedra", "program": "dft", "known_error": "On 20 ferromagnetic metals in our tests, given their measured structures and orders, it had the measured easy direction for 16 and the anisotropy constant within a factor of two for 10, but another order can reverse its sign. r²SCAN has no unique form for spins that can tilt. On 60 random magnets with small cells, in the DFT code but with smearing, older PAW data and coarser k-meshes, the spin–orbit part in its multicollinear form, which we trust less, differed from the projected form's by a median of 21%, and had the other sign for 6. In the projected form, second variation came within 10% of self-consistent runs for 56 of the 58 of those that had both."}, "notes": ["The anisotropy is for 0 K, and includes the dipolar energy. We haven't tested the orbital moments against measurements.", "The remaining notes are on the crystal's structure and ground state.", "r²SCAN puts the magnetic metals Cr, Fe and Co too low in energy beside many of their compounds, so one that has been made can seem unstable, most of all where that element is among its competing phases."], "caution": "The crystal's structure or ground state is in some doubt; see the notes after the results.", "values": {"anisotropy_constant_MJ_per_m3": 0.2, "anisotropy_energy_meV_per_magnetic_atom": 0.11, "easy_axis": "[1 −0.12 0]", "direction_is_clear_of_the_k_point_error": true, "orbital_moments_μB": {"spins along [1 −0.12 0]": {"Co": 0.058}, "spins along c": {"Co": 0.049}}}, "structure": {"cell": {"a": 5.177, "b": 8.217, "c": 4.113}, "sites": [["Co", "2a", 0, 0, 0], ["Ni", "2b", 0.5, 0, 0], ["Zn", "4e", 0.25, 0.25, 0], ["Zn", "4h", 0.2484, 0, 0.5]], "relaxed_in": "r²SCAN", "starting_structure": "a calculated one from the Alexandria database"}, "ground_state": {"method": "r²SCAN", "program": "dft", "energy_above_hull_meV_per_atom": 101, "magnetic_order": "antiferromagnetic", "kind_of_order_is_decided_in_this_method": false}, "notes_on_the_results": {"notes": ["In the calculated order, spins are opposed in all of the Co–Co pairs at 4.11 Å and in half at 4.86 Å. The real crystal's pattern can be another.", "Spin–orbit coupling is added to the collinear state by second variation. In r²SCAN the spin moments within atomic spheres are Co ±0.94 μB.", "The easiest direction is [1 −0.12 0]. Spins along c cost 0.110 meV per magnetic atom more, and along [0.30 1 0], the hardest, 0.111. The barrier between the first two is K = 0.202 MJ/m³, to within about 0.009 from the k-points and how they are summed. The order has less symmetry than the crystal, and this is for the domain whose spins are reversed by the shortest step along [1 −1 0] and kept by that along [110].", "In meV per magnetic atom, the energy along c less that along [1 −0.12 0] is made of +0.099 from spin–orbit coupling in second variation with smearing, +0.010 from removing the smearing and +0.001 from the dipolar fields between the atoms (without a sample's shape). Half the change in each element's spin–orbit energy is Co +0.051, Ni +0.036, Zn +0.009. That splits what two elements cause together equally between them, and would add up to the first part if second order were exact.", "Orbital moments are means over a site's atoms, projected on orthogonalised (Löwdin) atomic orbitals, in second variation, and positive where parallel to the atom's spin.", "The dipolar part is summed over the spin density of the run without spin–orbit coupling. It leaves out each atom's field on itself, taking an atom to be all the points that lie nearest to it.", "In its projected form, r²SCAN sees the spin density only along the direction that is being tested, so a tilt of the spins away from that direction has no exchange field.", "The finest k-mesh has 1,960 points. The directions' energies are summed on it by tetrahedra, which have no smearing but converge more slowly with the k-mesh. The density, the spin and orbital moments and the elements' shares have a Gaussian smearing of 0.1 eV. The PAW data and the cutoff, of 561 eV, are the defaults of the DFT code.", "The remaining notes are on the crystal's structure and ground state.", "The magnetic order is undecided, since the lowest states are too close to rank with confidence. Only some starts reach its moments, and DFT often gives such a metal moments that the real one lacks, so this one's may not be real."]}, "run_times": {"this_property": ["r²SCAN single point (12 atoms, 245 k-points, spin-polarised): 60 s on 8 vCPUs (Intel Xeon).", "NumPy and SciPy, dipolar sum over the spin density: 8 s on 8 vCPUs (Intel Xeon).", "r²SCAN single point with force-theorem magnetic anisotropy, continued from the converged state (12 atoms, 245 k-points, 1,960-point k-mesh for the non-self-consistent bands, spin-polarised): 9.3 min on 8 vCPUs (Intel Xeon).", "Together these used 84 vCPU-minutes."]}}